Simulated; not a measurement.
{"step": "SiH2Cl2* → SiH2Cl* + Cl*", "covered_by": "Cl*, 10 in the cell, or 8.0 a nm²", "face": "tetragonal WSi₂(112)", "about": "Part of a network of reactions for the thermal atomic layer deposition of WSi2 on itself. The slab was cut from the crystal at rev-vdW-DF2's lattice (a = 3.226, c = 7.858 Å), and is 8.4 Å thick, with its lowest 57% of atoms held and Si outermost. In rev-vdW-DF2 it had the lowest surface energy of 19 endings of 9 low-index faces that aren't polar, each in its smallest cell, at chemical potentials midway between those of the film's equilibria with its two neighbouring solids. In rev-vdW-DF2's tests of this slab with Cl, CO and an adatom, a finer k-mesh than the energies' moved an energy of adsorption by up to 0.005 eV (0.3%), a wider cell (where the site was the same) by 0.04 eV (2.4%), and more held layers by 0.09 eV (5.5%), where the percentages are of those energies' mean size. Its outer atoms shift off their symmetric places, in patterns that lie within 0.02 eV a cell of one another. The film is taken to be this form of the crystal, though it may grow in another, or be amorphous.", "method": "Plane-wave PAW DFT in our DFT code. rev-vdW-DF2 made the structures and vibrations, from starts that learned potentials proposed, and r²SCAN+rVV10, optB88-vdW and RPBE are single points on those structures. optB88-vdW is close kin to rev-vdW-DF2, so their agreement shows little. RPBE has no dispersion, so it binds large fragments too weakly, to the slab and to each other. A star marks what is adsorbed. Energies are electronic, with no zero-point energy unless they say so. PET-MAD ran with D3 dispersion. The slab is W24Si60, with its lowest 48 atoms held, in a cell of 1.24 nm² by 27.5 Å, with a dipole correction. Its k-mesh is 2×2 shifted for structures and 3×3 for energies, which are extrapolated from a Gaussian smearing of 0.2 eV. Each energy had a search for lower electronic states. rev-vdW-DF2's also tested for a magnet, and the other methods have spin only where it found one. In a bond or a structure the slab's atoms are marked (s) and the layer's (l), and z is from the slab's highest atom under the layer alone. Atoms count as bonded within 1.22 times the sum of their covalent radii plus 0.1 Å, and hollows of different stacking aren't told apart. Wavenumbers are with the slab held still, so by the reduced mass the stretch of a bond to one of its atoms is too low, by up to about half where that atom is much the lighter. The layer is held still too, so the stretch of a heavy atom's bond to one of its light atoms can be several times too low. The layer's copies are spectators, and whatever the equation names is added to them. Every structure has that same count, which stay whole on the slab but are arranged anew, and its energy is taken against the layer alone, as its own search arranged it, which needn't be the lowest way. What is added can squeeze the spectators into the rest of a small cell, which can cost more than on a wide face at this coverage. Only a metal atom that is added, bare or in a complex, may bond to spectators, and not if one of its ligands is their like. Any other bond to one counts as another species, and so as another step. Whether such a layer would form, or last at a process's temperature, isn't tested here. Each reactant and product is at its lowest found, in a cell of its own with the whole layer. But SiH2Cl2* was sought by landing the free molecule, so a lower form may lie behind a barrier. A path may pass through such a form, and the values still count from the given one.", "the_layer_alone_in_rev-vdW-DF2": {"copies_by_their_bonds": {"Cl to 1 Si": 9, "Cl to 1 Si and 1 W": 1}, "it_rebuilds_the_face": "It moves atoms of the slab by up to about 1.8 Å."}, "search": "The learned potential PET-MAD began 18 scans and 40 guesses with the bonds half made, tried tops in 112 further arrangements of the spectators, and refined the lowest. DFT tried 1 of its lowest paths, and a lower one may exist. Moves between sites, of the spectators too, are taken to be faster than the step.", "known_errors": ["Against 15 barriers of small molecules on Ru, Rh, Ir and NiAl, derived from measurements (three are those of functionals that match molecular beams, one of them RPBE), the mean absolute error was 0.41 eV (46% of the mean size) in rev-vdW-DF2, 0.50 (55%) in r²SCAN+rVV10, 0.35 (39%) in optB88-vdW and 0.16 (18%) in RPBE. On average rev-vdW-DF2 put the 7 from the gas 0.56 eV (77%) too low, the 5 splittings on the surface 0.29 eV (31%) too low and the 3 recombinations 0.28 eV (22%) too high. In rev-vdW-DF2, 29 differences between them of over 0.2 eV (0.87 on average) were 58% off, and 86% had the right sign. So rev-vdW-DF2 missed our pass mark (0.2 eV and 25%, with differences under 50% off and 85% right in sign). RPBE met it. Trends between faces are barely tested. No measured case had a halogen, a precursor or a large ligand, or was on Mo or a silicide.", "That check is of clean faces. Among spectators only two values were checked, water's binding among O on Ru and CO's barrier to burning among O on Rh (with 0.44 of a layer, against the measured 0.5), and the mean absolute error was 0.18 eV (20% of the mean size) in rev-vdW-DF2, 0.33 (37%) in r²SCAN+rVV10, 0.18 (21%) in optB88-vdW and 0.27 (30%) in RPBE. These are too few for a pass.", "A lower arrangement may exist. A fragment that is no step's reactant has seldom had such a start.", "Of 161 random states and tops on covered faces, a search twice as long from another seed found one lower by over 0.1 eV for 29 (18%), by 1.12 eV at most, and only a higher one for 25. It found one for 1 of the 2 that had none.", "In 14 random cases with no spin in the narrower cells, VASP's r²SCAN+rVV10 gave the saddles' heights over their two ends within 0.008 eV of this program's on average (1.0% of their mean size), and 0.04 eV at worst."], "outcome": "The top is a saddle that was converged on DFT's forces, with a negative curvature along its mode. DFT relaxations from its two sides gave the structures before and after it. Those could stop at 0.05 eV/Å, so either may be a shelf and no true minimum.", "top_above_the_reactants_eV": {"covered": {"rev-vdW-DF2": 2.24, "r²SCAN+rVV10": 2.41, "optB88-vdW": 2.25, "RPBE": 3.13, "range": "0.89 eV, 35% of their mean size (0.17 eV without RPBE)"}, "clean": {"rev-vdW-DF2": 0.48, "r²SCAN+rVV10": 0.58, "optB88-vdW": 0.49, "RPBE": 0.61}}, "top_above_the_free_molecule_eV": {"covered": {"rev-vdW-DF2": 1.91, "r²SCAN+rVV10": 2.07, "optB88-vdW": 1.79, "RPBE": 3.34, "range": "1.55 eV, 68% of their mean size (0.28 eV without RPBE)", "signs": "agree"}, "clean": {"rev-vdW-DF2": 0.1, "r²SCAN+rVV10": 0.19, "optB88-vdW": 0.03, "RPBE": 0.78}}, "top_above_the_products_eV": {"covered": {"rev-vdW-DF2": 2.03, "r²SCAN+rVV10": 2.22, "optB88-vdW": 1.98, "RPBE": 1.89, "range": "0.33 eV, 16% of their mean size (0.24 eV without RPBE)"}, "clean": {"rev-vdW-DF2": 1.74, "r²SCAN+rVV10": 1.99, "optB88-vdW": 1.74, "RPBE": 1.85}}, "reaction_energy_eV": {"covered": {"rev-vdW-DF2": 0.21, "r²SCAN+rVV10": 0.19, "optB88-vdW": 0.27, "RPBE": 1.23, "range": "1.04 eV, 219% of their mean size (0.08 eV without RPBE)", "signs": "agree"}, "clean": {"rev-vdW-DF2": -1.27, "r²SCAN+rVV10": -1.41, "optB88-vdW": -1.26, "RPBE": -1.24}}, "rise_of_the_top_from_the_clean_face_eV": {"rev-vdW-DF2": 1.81, "r²SCAN+rVV10": 1.89, "optB88-vdW": 1.77, "RPBE": 2.56, "range": "0.79 eV, 39% of their mean size (0.12 eV without RPBE)", "signs": "agree"}, "rates": {"about": "By transition-state theory, at kT/h over the highest in free energy of the top and the two sides, with no tunnelling, diffusion or count of equivalent paths. Where two fragments meet, a constant is per site, and is to be multiplied by both coverages. The adsorbate's atoms vibrate harmonically on a rigid slab, with imaginary modes and those under 50 cm⁻¹ raised to that, which understates the entropy of what is loosely bound. They leave out the layer's own vibrations and the entropy of its arrangements.", "°C": [200, 300, 400], "forward": {"rev-vdW-DF2_zero_point_change_to_the_top_eV": -0.04, "rev-vdW-DF2_prefactor_over_the_top_at_300_°C_per_s": "1.2e+12", "log10_rate_constant_per_s": {"rev-vdW-DF2": [-11.4, -7.3, -4.4], "r²SCAN+rVV10": [-13.2, -8.8, -5.7], "optB88-vdW": [-11.4, -7.3, -4.4], "RPBE": [-20.8, -15.0, -11.0], "range": [9.4, 7.7, 6.6], "range_without_RPBE": [1.8, 1.5, 1.3]}}, "backward": {"rev-vdW-DF2_zero_point_change_to_the_top_eV": -0.03, "rev-vdW-DF2_prefactor_over_the_top_at_300_°C_per_s": "1.4e+13", "log10_rate_constant_per_s": {"rev-vdW-DF2": [-8.1, -4.4, -1.8], "r²SCAN+rVV10": [-10.2, -6.1, -3.2], "optB88-vdW": [-7.7, -4.0, -1.4], "RPBE": [-6.7, -3.2, -0.8], "range": [3.5, 2.9, 2.4], "range_without_RPBE": [2.5, 2.1, 1.8]}}, "from_the_gas": {"about": "Of an ideal gas that is trapped at every collision, and then either leaves or takes this step, on 15 sites a nm². It assumes a free way to where the path begins, which may be a ready hole in the layer, so the real chance may be orders of magnitude lower.", "collisions_per_site_and_s_at_10_Pa": [8000.0, 7300.0, 6700.0], "log10_chance_per_collision_if_the_way_in_is_free": {"rev-vdW-DF2": [-24.3, -20.6, -17.9], "r²SCAN+rVV10": [-26.1, -22.0, -19.2], "optB88-vdW": [-23.1, -19.6, -17.1], "RPBE": [-39.6, -33.2, -28.7], "range": [16.5, 13.6, 11.6], "range_without_RPBE": [3.0, 2.4, 2.1]}}}, "in_rev-vdW-DF2": {"apart": {"SiH2Cl2*": "it lies clear of the slab", "Cl*": "Cl to 1 Si", "SiH2Cl*": "Si to 1 Si"}, "along_the_path": {"before": {"eV_against_the_top_on_the_structures_mesh": -1.16, "parting_Si2–Cl5_Å": 2.07, "bonded": "it lies clear of the slab"}, "top": {"eV_against_the_top_on_the_structures_mesh": 0.0, "parting_Si2–Cl5_Å": 2.33, "bonded": "Si to 1 Si"}, "after": {"eV_against_the_top_on_the_structures_mesh": -0.72, "parting_Si2–Cl5_Å": 3.37, "bonded": "Si to 1 Si; Cl to 1 Si"}}, "at_the_top": {"bonds_to_the_slab_Å": {"Si2–Si(s)": [2.6]}, "own_bonds_Å": {"Cl1–Si2": 2.07, "Si2–H3": 1.49, "Si2–H4": 1.51, "Si2–Cl5": 2.33}, "bader_charge_e": -0.24, "bader_charges_e": {"Cl1": -0.73, "Si2": 2.35, "H3": -0.62, "H4": -0.6, "Cl5": -0.65}, "work_function_eV": {"the_layer_alone": 5.82, "with_it": 5.76}, "wavenumbers_cm-1": "180i 38 48 61 80 139 175 242 487 521 619 761 1024 1995 2138", "to_the_nearest_spectators_Å": ["H4–Cl(l) 2.71", "Cl5–Cl(l) 3.40", "Cl5–Cl(l) 3.42"], "structure_Å": "Cl1 0.00 0.00 2.72; Si2 -1.02 1.57 1.84; H3 -1.84 2.33 2.83; H4 0.11 2.56 1.60; Cl5 -2.99 0.45 1.29; Si(s) -0.64 1.28 -0.72; Cl(l) 1.00 4.72 0.24; Cl(l) -6.12 0.49 -0.04; Cl(l) -0.82 -1.77 -0.14"}}, "notes": ["In RPBE the reactant lies above the free molecule at this structure, so barriers and rates from that state mean little there."], "notes_on_the_results": {"doubts": ["SiH2Cl2*, with the layer, moves an atom of the slab by about 1.8 Å, so it doesn't simply lie on the face as that was cut.", "Cl*, with the layer, moves an atom of the slab by about 1.74 Å, so it doesn't simply lie on the face as that was cut.", "SiH2Cl*, with the layer, moves an atom of the slab by about 1.88 Å, so it doesn't simply lie on the face as that was cut.", "The top, with the layer, moves an atom of the slab by about 1.87 Å, so it doesn't simply lie on the face as that was cut."]}, "run_times": ["a search for a fragment's layers with the learned potential PET-MAD (102 atoms): 2,910 s on 16 vCPUs (AMD EPYC).", "anneals by molecular dynamics, and relaxations with a learned potential, and not DFT (94 atoms): 142 s on one shared H100.", "relaxations with a learned potential, and not DFT (94 atoms): 2 s on one shared H100.", "rev-vdW-DF2 relaxation of a slab in our DFT code, 5 runs (94 atoms): 66 to 388 s each on 16 vCPUs (AMD EPYC).", "rev-vdW-DF2 single point on a slab in our DFT code, with a search for lower electronic states, 4 runs (94 to 99 atoms): 36 to 529 s each on 16 vCPUs (AMD EPYC, Intel Xeon).", "a search for a fragment's poses with the learned potential PET-MAD (89 atoms): 483 s on 16 vCPUs (AMD EPYC).", "a search for a step's saddles with the learned potential PET-MAD, 2 runs (89 to 99 atoms): 1,870 to 2,703 s each on 16 vCPUs (AMD EPYC).", "a search for a fragment's poses among spectators with the learned potential PET-MAD (99 atoms): 1,102 s on 16 vCPUs (Intel Xeon).", "rev-vdW-DF2 search for a saddle and its ends in our DFT code, with the learned potential PET-MAD choosing the steps (99 atoms): 3,177 s on 16 vCPUs (Intel Xeon).", "r²SCAN+rVV10 single point on a slab in our DFT code, with a search for lower electronic states, 2 runs (94 to 99 atoms): 123 to 136 s each on 16 vCPUs (AMD EPYC).", "optB88-vdW single point on a slab in our DFT code, with a search for lower electronic states, 2 runs (94 to 99 atoms): 36 to 44 s each on 16 vCPUs (AMD EPYC).", "RPBE single point on a slab in our DFT code, with a search for lower electronic states, 2 runs (94 to 99 atoms): 33 to 86 s each on 16 vCPUs (AMD EPYC, Intel Xeon).", "rev-vdW-DF2 force constants of an adsorbate by finite differences in our DFT code (99 atoms): 568 s on 16 vCPUs (Intel Xeon)."]}